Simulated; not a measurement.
{"formula": "MgO", "space_group": "R-3m", "property": "orbital make-up of the electronic states", "method": {"name": "r²SCAN, with Löwdin's projections of the states", "program": "our DFT code", "known_error": "In our tests on 61 crystals, our DFT code and VASP agreed within 0.05 eV on a centre and 1 point on a share nine times in ten, but another choice of orbitals often changes a share by 10 to 60% of itself, and typically moves a centre by 0.1 eV, or by 0.3 for an early metal's d and 0.7 for a metal's p."}, "notes": ["Our DFT code projects the states on free atoms' orbitals, made orthogonal by Löwdin's method, and our own script averages over energy, so counts and shares are approximate.", "A shell's centre is the mean energy of the middle 80% of its filled states, over all its element's atoms, and its marks are the means around their 10% and 90% points. Its count includes its share of the bonds, so a formally empty shell has one too.", "What a shell has below the lowest energy that is counted, as in the 2s bands of N, O and F, is left out, so its count can be short.", "Energies are from the valence-band top, and states are counted down to −12 eV. A shell may have gaps between its marks, so its centre is a mean and needn't be a level. Weight in a distant band can pull a mark far out, and the centre too.", "The shares of the highest filled and the lowest empty state are means over any states that are degenerate with them. Those within 0.3 eV can differ, since a flatter band nearby can outweigh that state.", "The remaining notes are on the crystal's structure and ground state.", "The gap in r²SCAN is typically 20 to 30% too narrow, by our tests."], "caution": "Some of these results are doubtful; see the notes after them.", "values": {"filled_shells": {"O 2p": {"electrons_per_atom": 5.5, "centre_eV": -1.9, "lower_mark_eV": -3.9, "upper_mark_eV": -0.5}}, "shares_within_0.3_eV_of_the_valence_band_top_percent": {"O 2p": 98, "the rest": 2}, "shares_within_0.3_eV_of_the_conduction_band_bottom_percent": {"O 2p": 6, "the rest": 94}, "shares_of_the_highest_filled_state_percent": {"O 2p": 99, "the rest": 1}, "shares_of_the_lowest_empty_state_percent": {"O 2p": 3, "the rest": 97}}, "structure": {"cell": {"a": 2.961, "c": 59.244}, "sites": [["Mg", "3a", 0, 0, 0], ["Mg", "3b", 0, 0, 0.5], ["Mg", "6c", 0, 0, 0.0846], ["Mg", "6c", 0, 0, 0.2077], ["Mg", "6c", 0, 0, 0.3756], ["O", "6c", 0, 0, 0.1461], ["O", "6c", 0, 0, 0.2692], ["O", "6c", 0, 0, 0.3129], ["O", "6c", 0, 0, 0.4385]], "relaxed_in": "r²SCAN", "starting_structure": "a calculated one from the Alexandria database"}, "ground_state": {"method": "r²SCAN", "program": "our DFT code", "energy_above_hull_meV_per_atom": 66, "magnetic_order": "none"}, "notes_on_the_results": {"notes": ["The rest of the states lies in shells that aren't named, such as most elements' outer s, or in no orbital, as between the atoms. At the conduction-band bottom it is so large that the named shells are a poor description. Most metals' empty p shells aren't projected on, so their neighbours' counts and shares take in part of that weight.", "The remaining notes are on the crystal's structure and ground state.", "The crystal lies 66 meV per atom above another structure of this formula, a measured one (COD 9006768) in space group Fm-3m."]}, "run_times": {"this_property": ["Our DFT code, r²SCAN single point with density of states (16 atoms, 10×10×10 k-mesh, 22×22×22 k-mesh for the density of states): 48 s on 16 vCPUs (AMD EPYC)."]}}